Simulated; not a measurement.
{"formula": "LaPtIn2", "space_group": "Cmcm", "property": "electric field gradients and quadrupole couplings", "method": {"name": "r²SCAN", "program": "dft", "known_error": "These runs use's own PAW data, which differ from the ground state's."}, "notes": ["The gradients are for atoms at rest. Vzz is the tensor's principal value of largest size. A coupling is the size of eQVzz/h, for the isotope's tabulated quadrupole moment Q (Stone, IAEA, INDC(NDS)-0833, 2021). A site's number counts its element's sites in the structure's order.", "Spin–orbit coupling is left out, which can move the gradients at and beside Pt and In. In our tests it moved some heavy elements' by next to nothing, and Bi's in Bi₂Se₃ by over half.", "At La, In1 and In2, a coarser mesh of k-points may change the gradient by up to a quarter, or by 0.04 × 10²¹ V/m² where it is small.", "We haven't compared a gradient at Pt with measurement, so the known error doesn't cover it."], "caution": "The crystal's structure or ground state is in some doubt; see the notes after the results.", "values": {"sites": {"La": {"Vzz_1e21_V_per_m2": 11.3, "asymmetry": 0.24, "isotope": "139La", "quadrupole_coupling_size_MHz": 56.1, "highest_NQR_line_MHz": 11.9}, "Pt": {"Vzz_1e21_V_per_m2": 13.5, "asymmetry": 0.58, "Vzz_axis": "along a"}, "In1": {"Vzz_1e21_V_per_m2": 16.6, "asymmetry": 0.41, "isotope": "115In", "quadrupole_coupling_size_MHz": 310, "highest_NQR_line_MHz": 50.9}, "In2": {"Vzz_1e21_V_per_m2": -8.76, "asymmetry": 0.31, "isotope": "115In", "quadrupole_coupling_size_MHz": 164, "highest_NQR_line_MHz": 27.0}}}, "structure": {"cell": {"a": 4.175, "b": 20.66, "c": 4.626}, "sites": [["La", "4c", 0, 0.1143, 0.25], ["Pt", "4c", 0, 0.3332, 0.25], ["In", "4c", 0, 0.4625, 0.25], ["In", "4c", 0, 0.7469, 0.25]], "relaxed_in": "r²SCAN", "starting_structure": "a calculated one from the Alexandria database"}, "ground_state": {"method": "r²SCAN", "program": "dft", "energy_above_hull_meV_per_atom": 33, "magnetic_order": "none"}, "notes_on_the_results": {"notes": ["By Löwdin's projections in the DFT code, Pt's d orbitals hold 9.05 electrons, and dxy + dx²−y² − (dxz + dyz)/2 − dz² is 0.00, with z along the axis of Vzz. These counts move charge from anions to cations, so they compare only between sites with like neighbours, and to about 0.03 electron. A positive imbalance makes Vzz more positive, but uneven p orbitals, which aren't counted, often outweigh it.", "The gradient at Pt is what is left of large parts that cancel.", "The remaining notes are on the crystal's structure and ground state.", "Another structure of this formula, one built by analogy with a form of LaPdIn₂, in space group Cmcm too but with its atoms arranged differently, lies 28 meV per atom below the crystal."]}, "run_times": {"this_property": ["r²SCAN single point with electric field gradients (8 atoms, 1,980 k-points): 99 s on 4 vCPUs (Intel Xeon).", "r²SCAN single point with electric field gradients on a coarser k-mesh as a check (8 atoms, 1,050 k-points): 83 s on 4 vCPUs (Intel Xeon).", "r²SCAN single point (8 atoms, 432 k-points): 49 s on 4 vCPUs (Intel Xeon).", "Together these used 15 vCPU-minutes."]}}